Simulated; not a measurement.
{"formula": "Sr2CaSbO6", "space_group": "C2/m", "property": "magnetocrystalline anisotropy and orbital moments", "method": {"name": "r²SCAN with spin–orbit coupling, by second variation with a local stand-in for r²SCAN's exchange–correlation kernel in the spins' response", "program": "dft", "known_error": "On 20 ferromagnetic metals in our tests, given their measured structures and orders, it had the measured easy direction for 15 and the anisotropy constant within a factor of two for 10, but another order can reverse its sign."}, "notes": ["These values belong to the calculated collinear order, which may well not be the real one, and another order would have others.", "The finest k-mesh has 2,400 points, with 88 empty bands and a smearing of 0.1 eV.", "An element's sites are numbered as they come in the structure.", "The remaining notes are on the crystal's structure and ground state.", "r²SCAN can give a metal moments that are too large, or that the real one lacks, and can choose the wrong order."], "caution": "The crystal's structure or ground state is in some doubt; see the notes after the results.", "values": {"anisotropy_constant_MJ_per_m3": null}, "structure": {"cell": {"a": 10.11, "b": 5.859, "c": 5.907, "beta": 124.85}, "sites": [["Sr", "4i", 0.2464, 0, 0.7328], ["Ca", "2a", 0, 0, 0], ["Sb", "2d", 0, 0.5, 0.5], ["O", "4i", 0.271, 0, 0.1806], ["O", "8j", 0.0508, 0.2639, 0.3218]], "relaxed_in": "r²SCAN", "starting_structure": "a calculated one from the Open Quantum Materials Database"}, "ground_state": {"method": "r²SCAN", "program": "dft", "energy_above_hull_meV_per_atom": 55, "magnetic_order": "ferromagnetic"}, "notes_on_the_results": {"notes": ["None of the figures below is given as a value, since it is an oxide or a halide that comes out as a metal, which is often false and then spoils the anisotropy.", "Spin–orbit coupling is added to the collinear state by second variation. In r²SCAN the spin moments within atomic spheres are O1 0.18, O2 0.15 μB. The net spin moment gives μ₀M = 0.08 T.", "The easiest direction comes out as [0.93 0 1]. Spins along [−0.05 0 1] cost 0.0032 meV per magnetic atom more, and along b, the hardest, 0.0041. The barrier between the first two is K = 0.0214 MJ/m³, to within about 0.0086 from the k-points and their smearing.", "Orbital moments within atomic spheres, in second variation, with the spins along [0.93 0 1] and then along [−0.05 0 1], and positive where parallel to the atom's spin: O1 0.007 and 0.001; O2 0.000 and 0.003 μB.", "The remaining notes are on the crystal's structure and ground state.", "Another structure of this formula, one from the Materials Project in space group P2_1/c, lies 10 meV per atom below the crystal.", "The crystal's carriers and moments are those of holes in its anions' p bands. A functional without exact exchange spreads such holes too far, and so can a hybrid on the same symmetric structure. A real crystal would probably trap them, on single anions or in bonds between two, and not be a magnetic metal."]}, "run_times": {"this_property": ["r²SCAN single point with force-theorem magnetic anisotropy, 2 runs (10 atoms, 300 k-points, spin-polarised): 22 s and 94 s (2,400-point k-mesh for the non-self-consistent bands) on 16 vCPUs (AMD EPYC).", "pymatgen, Ewald sums of magnetic dipoles: 1 s on 4 vCPUs (AMD EPYC).", "Together these used 31 vCPU-minutes."]}}